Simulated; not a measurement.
{"fragment": "Ni(CH2CHCH2)Cp", "formula": "NiC8H10", "covered_by": "H*, 3 in the cell, or 2.6 a nm²", "abbreviations": {"Cp": "cyclopentadienyl, C5H5"}, "face": "NiSi(111)", "about": "Part of a network of reactions for the thermal atomic layer deposition of NiSi on itself. The slab was cut from the crystal at rev-vdW-DF2's lattice (a = 5.156, b = 3.364, c = 5.600 Å), and is 8.2 Å thick, with its lowest 57% of atoms held and Ni and Si outermost. In rev-vdW-DF2 it had the lowest surface energy, by only 1 to 3%, of 39 endings of 9 low-index faces that aren't polar, each in its smallest cell, at chemical potentials midway between those of the film's equilibria with its two neighbouring solids. In rev-vdW-DF2's tests of this slab with Cl, CO and an adatom, a finer k-mesh than the energies' moved an energy of adsorption by up to 0.01 eV (0.8%), a wider cell (where the site was the same) by 0.009 eV (0.7%), and more held layers by 0.03 eV (2.3%), where the percentages are of those energies' mean size.", "method": "Plane-wave PAW DFT in our DFT code. rev-vdW-DF2 made the structures and vibrations, from starts that learned potentials proposed, and r²SCAN+rVV10, optB88-vdW and RPBE are single points on those structures. optB88-vdW is close kin to rev-vdW-DF2, so their agreement shows little. RPBE has no dispersion, so it binds large fragments too weakly, to the slab and to each other. A star marks what is adsorbed. Energies are electronic, with no zero-point energy unless they say so. PET-MAD ran with D3 dispersion. The slab is Ni42Si48, with its lowest 51 atoms held, in a cell of 1.16 nm² by 27.5 Å, with a dipole correction. Its k-mesh is 2×2 shifted for structures and 3×3 shifted for energies, which are extrapolated from a Gaussian smearing of 0.2 eV. Each energy had a search for lower electronic states. rev-vdW-DF2's also tested for a magnet, and the other methods have spin only where it found one. In a bond or a structure the slab's atoms are marked (s) and the layer's (l), and z is from the slab's highest atom under the layer alone. Atoms count as bonded within 1.22 times the sum of their covalent radii plus 0.1 Å, and hollows of different stacking aren't told apart. Wavenumbers are with the slab held still, so by the reduced mass the stretch of a bond to one of its atoms is too low, by up to about half where that atom is much the lighter. The layer is held still too, so the stretch of a heavy atom's bond to one of its light atoms can be several times too low. The layer's copies are spectators, and whatever the equation names is added to them. Every structure has that same count, which stay whole on the slab but are arranged anew, and its energy is taken against the layer alone, as its own search arranged it, which needn't be the lowest way. What is added can squeeze the spectators into the rest of a small cell, which can cost more than on a wide face at this coverage. Only a metal atom that is added, bare or in a complex, may bond to spectators, and not if one of its ligands is their like. Any other bond to one counts as another species, and so as another step. Whether such a layer would form, or last at a process's temperature, isn't tested here.", "the_layer_alone_in_rev-vdW-DF2": {"copies_by_their_bonds": {"H to 1 Si": 3}}, "known_errors": ["Against 9 binding energies of H, O and small molecules on Ru, Rh and Ir, derived from measurements, the mean absolute error was 0.33 eV (29% of the mean size) in rev-vdW-DF2, 0.49 (43%) in r²SCAN+rVV10, 0.33 (29%) in optB88-vdW and 0.29 (25%) in RPBE. In rev-vdW-DF2, all of them were too strong. RPBE's error is mostly that of NH₃ and two alkanes, which it binds too weakly or not at all. In rev-vdW-DF2, 7 differences between them of over 0.2 eV (0.61 on average) were 25% off, and 100% had the right sign. So rev-vdW-DF2 missed our pass mark (0.2 eV and 25%, with differences under 50% off and 85% right in sign). Trends between faces are barely tested. No measured case had a halogen, a precursor or a large ligand, or was on Mo or a compound.", "In all 26 whole reactions that were checked against tabulated enthalpies (of metal halides, carbonyls and RuO₄), all four methods put the way from the gaseous precursor to the film too far uphill, by a mean 1.6 to 1.9 eV a molecule (47% to 57% of the mean size). Their spread doesn't show this error, and how it's shared among the steps is unknown.", "That check is of clean faces. Among spectators only two values were checked, water's binding among O on Ru and CO's barrier to burning among O on Rh (with 0.44 of a layer, against the measured 0.5), and the mean absolute error was 0.18 eV (20% of the mean size) in rev-vdW-DF2, 0.33 (37%) in r²SCAN+rVV10, 0.18 (21%) in optB88-vdW and 0.27 (30%) in RPBE. These are too few for a pass.", "A lower arrangement may exist. A fragment that is no step's reactant has seldom had such a start.", "Of 161 random states and tops on covered faces, a search twice as long from another seed found one lower by over 0.1 eV for 29 (18%), by 1.12 eV at most, and only a higher one for 25. It found one for 1 of the 2 that had none.", "In 14 random cases with no spin in the narrower cells, VASP's r²SCAN+rVV10 gave the saddles' heights over their two ends within 0.008 eV of this program's on average (1.0% of their mean size), and 0.04 eV at worst."], "search": "The learned potential PET-MAD relaxed 56 starts, and then 32 changes to the lowest. The starts brought the free molecule down onto the layer or into a hole in it, or took its poses from the clean face, so a lower form may lie behind a barrier. One more had DFT's state on the clean face, held while the spectators settled. Another learned potential relaxed the lowest again. DFT relaxed 5 of the proposed structures.", "reaction": "Ni(CH2CHCH2)Cp(g) → Ni(CH2CHCH2)(Cp)*", "its_energy_eV": {"covered": {"rev-vdW-DF2": -1.22, "r²SCAN+rVV10": -1.34, "optB88-vdW": -1.34, "RPBE": 0.11, "range": "1.45 eV, 145% of their mean size (0.12 eV without RPBE)", "signs": "differ, but only by RPBE's"}, "clean": {"rev-vdW-DF2": -1.93, "r²SCAN+rVV10": -2.15, "optB88-vdW": -2.04, "RPBE": -0.57}}, "rise_from_the_clean_face_eV": {"rev-vdW-DF2": 0.7, "r²SCAN+rVV10": 0.81, "optB88-vdW": 0.7, "RPBE": 0.68, "range": "0.13 eV, 18% of their mean size (0.11 eV without RPBE)", "signs": "agree"}, "entrance": "PET-MAD pressed the molecule through the layer onto the slab and lifted it off in several ways, and DFT relaxed only the highest point of the lowest one or two, with the height of its centre held and springs that keep its bonds from stretching far, which can raise it. A point whose layer then moved by over 0.8 Å is passed over, so the easiest way in may be lower. It lay 2.3 Å from the slab, and at -0.29 eV against the free molecule in rev-vdW-DF2. So no clear barrier over the gas was seen, but the potential may hide one further in.", "in_rev-vdW-DF2": {"bonded": "Ni to 1 Si; C to 1 Si", "bonded_on_the_clean_face": "Ni to 1 Si; C to 1 Si", "bonds_to_the_slab_Å": {"Ni1–Si(s)": [2.31], "C2–Si(s)": [1.93]}, "own_bonds_Å": {"Ni1–C5": 2.04, "C2–C5": 1.5, "Ni1–C7": 2.02, "C5–C7": 1.4, "Ni1–C10": 2.22, "Ni1–C12": 2.15, "C10–C12": 1.45, "Ni1–C14": 2.12, "C12–C14": 1.41, "Ni1–C16": 2.1, "C14–C16": 1.44, "Ni1–C18": 2.23, "C10–C18": 1.4, "C16–C18": 1.43}, "bader_charge_e": -0.63, "bader_charges_e": {"Ni1": 0.34, "C2": -0.61, "C5": -0.11, "C7": -0.12, "C10": -0.09, "C12": -0.1, "C14": -0.1, "C16": -0.13, "C18": -0.09}, "work_function_eV": {"the_layer_alone": 4.91, "with_it": 4.11}, "to_the_nearest_spectators_Å": ["H15–H(l) 2.58", "H17–H(l) 3.10", "H15–H(l) 3.72"], "structure_Å": "Ni1 0.00 0.00 2.39; C2 2.61 1.35 1.89; H3 3.20 2.23 2.20; H4 2.94 0.49 2.49; C5 1.14 1.65 2.01; H6 0.74 2.19 1.15; C7 0.38 1.82 3.18; H8 -0.53 2.42 3.13; H9 0.83 1.70 4.17; C10 0.63 -1.02 4.27; H11 1.42 -0.67 4.93; C12 -0.76 -0.60 4.31; H13 -1.18 0.10 5.03; C14 -1.46 -1.26 3.28; H15 -2.51 -1.18 3.05; C16 -0.49 -2.04 2.56; H17 -0.71 -2.71 1.73; C18 0.78 -1.93 3.20; H19 1.70 -2.42 2.89; Si(s) -0.29 0.02 0.10; Si(s) 3.04 1.12 0.02; H(l) -4.42 -1.91 1.46; H(l) 0.98 -5.30 1.45; H(l) -4.32 1.50 1.20"}, "run_times": ["a search for a fragment's layers with the learned potential PET-MAD (117 atoms): 1,780 s on 16 vCPUs (AMD EPYC).", "anneals by molecular dynamics, and relaxations with a learned potential, and not DFT (93 atoms): 86 s on one shared H100.", "relaxations with a learned potential, and not DFT, 2 runs (93 to 112 atoms): 1 to 2 s each on one shared H100.", "rev-vdW-DF2 relaxation of a slab in our DFT code, 10 runs (93 to 112 atoms): 55 to 744 s each on 16 vCPUs (AMD EPYC, Intel Xeon).", "rev-vdW-DF2 single point on a slab in our DFT code, with a search for lower electronic states, 5 runs (93 to 112 atoms): 51 to 441 s each on 16 vCPUs (AMD EPYC, Intel Xeon).", "a search for a fragment's poses with the learned potential PET-MAD (109 atoms): 1,691 s on 16 vCPUs (AMD EPYC).", "a search for a fragment's poses among spectators with the learned potential PET-MAD (112 atoms): 1,094 s on 16 vCPUs (AMD EPYC).", "a search for spectators' places around a held fragment with the learned potential PET-MAD (112 atoms): 121 s on 16 vCPUs (AMD EPYC).", "r²SCAN+rVV10 single point on a slab in our DFT code, with a search for lower electronic states, 3 runs (93 to 112 atoms): 178 to 193 s each on 16 vCPUs (AMD EPYC).", "optB88-vdW single point on a slab in our DFT code, with a search for lower electronic states, 3 runs (93 to 112 atoms): 49 to 61 s each on 16 vCPUs (AMD EPYC).", "RPBE single point on a slab in our DFT code, with a search for lower electronic states, 3 runs (93 to 112 atoms): 46 to 67 s each on 16 vCPUs (AMD EPYC, Intel Xeon).", "rev-vdW-DF2 force constants of an adsorbate by finite differences in our DFT code, 4 runs (112 atoms): 616 to 1,593 s each on 16 vCPUs (AMD EPYC, Intel Xeon).", "rev-vdW-DF2 relaxation with a molecule's height held in our DFT code, with the learned potential PET-MAD choosing the steps, 2 runs (112 atoms): 199 to 344 s each on 16 vCPUs (AMD EPYC)."]}